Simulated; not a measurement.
{"formula": "La3Ir3Ga2", "space_group": "Cmcm", "property": "relaxed structure and formation energy", "method": {"name": "r²SCAN", "program": "our DFT code", "known_error": "On alloys and other crystals with few anions or none in our tests, it missed measured formation enthalpies by 0.05 eV per atom and volumes by 1.5% on average. Its competing phases and elements may have used any of our builds. Put on one zero, their energies agreed within 0.13 meV per atom in nine of ten, but about one magnetic run in fifty ended in another state."}, "notes": ["A learned potential took the relaxation's first steps, and DFT finished it. No distortion of lower symmetry was looked for, except any that an order of spins or orbitals brings, so the crystal may be unstable against one.", "The values with spin–orbit coupling rest on a further run, with no atom moved. All the others leave it out. In our tests on six compounds, our DFT code and VASP differed by 0.01 eV per atom on average in the coupling's effect on the formation energy.", "The hull is built from a list of measured and predicted phases of these elements, in the same method. Most of those were relaxed by a learned potential and then loosely by DFT, which in a few left the potential's cell as it was.", "In our tests the cohesive energies of 22 transition metals missed by 0.4 eV per atom on average, and a compound carries its elements' errors in proportion.", "The states at the Fermi level are averaged over about 0.1 eV.", "A label such as La1 counts that element's sites, in the structure's order.", "The formation energy is relative to double hcp La, fcc Ir and α-Ga.", "Our list of phases has no other structure of this formula, so none was compared."], "values": {"formation_energy_eV_per_atom": -0.796, "energy_above_hull_meV_per_atom": 56, "cohesive_energy_eV_per_atom": 5.65, "band_gap_eV": 0.0, "states_at_fermi_level_per_eV_per_atom": 0.49, "unenhanced_sommerfeld_coefficient_mJ_per_K2_per_mol_of_atoms": 1.15, "density_g_per_cm3": 10.55, "volume_Å3_per_atom": 22.28, "magnetic_order": "none", "formation_energy_with_spin_orbit_eV_per_atom": -0.777, "band_gap_with_spin_orbit_eV": 0.0, "states_at_fermi_level_with_spin_orbit_per_eV_per_atom": 0.51, "dimensions_of_bonding": 3, "is_polar": false, "nearest_neighbours_Å": {"Ir–Ga": 2.56, "La–Ir": 2.88}, "neighbours": {"La1": "4 Ir (2 at 2.88 and 2 at 3.06 Å), 4 Ga at 3.31 Å and 6 La (2 at 3.81 and 4 at 3.97 Å)", "La2": "6 Ir (2 at 3.02, 2 at 3.13 and 2 at 3.21 Å), 4 Ga (2 at 3.21, 1 at 3.24 and 1 at 3.64 Å) and 5 La at 3.73 to 3.97 Å [1 more Ir at 3.92 Å]", "Ir1": "2 Ga at 2.69 Å and 6 La (2 at 2.88 and 4 at 3.13 Å)", "Ir2": "3 Ga (2 at 2.56 and 1 at 2.70 Å), 1 Ir at 2.79 Å and 5 La (2 at 3.02, 1 at 3.06 and 2 at 3.21 Å)", "Ga": "4 Ir (2 at 2.56, 1 at 2.69 and 1 at 2.70 Å), 2 Ga at 3.17 Å and 6 La at 3.21 to 3.64 Å"}, "lowest_mixture_of_other_formulas": [{"formula": "La2Ir2Ga", "space_group": "C2/c", "share_of_atoms": 0.625, "formation_energy_eV_per_atom": -0.852, "structure_is_from": "Alexandria"}, {"formula": "LaIrGa", "space_group": "Pnma", "share_of_atoms": 0.375, "formation_energy_eV_per_atom": -0.853, "structure_is_by_analogy": true}], "energy_above_that_mixture_meV_per_atom": 56}, "structure": {"cell": {"a": 4.143, "b": 12.019, "c": 14.318}, "sites": [["La", "4c", 0, 0.15, 0.25], ["La", "8f", 0, 0.4208, 0.112], ["Ir", "4c", 0, 0.8159, 0.25], ["Ir", "8f", 0, 0.1061, 0.0396], ["Ga", "8f", 0, 0.2791, 0.5802]], "relaxed_in": "r²SCAN", "before_relaxation": {"source": "a calculated one from the Alexandria database", "space_group": "Cmcm", "cell": {"a": 4.158, "b": 12.075, "c": 14.388}, "sites": [["La", "4c", 0, 0.1515, 0.25], ["La", "8f", 0, 0.4219, 0.1121], ["Ir", "4c", 0, 0.8192, 0.25], ["Ir", "8f", 0, 0.1048, 0.0403], ["Ga", "8f", 0, 0.2779, 0.5805]]}}, "notes_on_the_results": {"notes": ["No lower state came from starting with parallel or opposed spins."]}, "run_times": {"relaxation_and_ground_state": ["The learned potential PET-MAD, first guess at the structure, which DFT may not use (16 atoms): 15 s on 4 vCPUs (AMD EPYC).", "Our DFT code, r²SCAN single point, 2 runs (16 atoms): 26 s (96 k-points, light settings) and 40 s (24 k-points, spin-polarised) on 4 vCPUs (Intel Xeon).", "Our DFT code, r²SCAN single point, 9 runs: from 14 s (16 atoms, 96 k-points, spin-polarised, light settings) to 52 s (32 atoms, 48 k-points, spin-polarised, light settings) on 16 vCPUs (Intel Xeon), summing to 5.0 min.", "Our DFT code, r²SCAN relaxation (16 atoms, 180 k-points, 6 steps): 20 s on 16 vCPUs (Intel Xeon).", "Our DFT code, r²SCAN single point with band energies (16 atoms, 180 k-points, bands at 130 k-points): 54 s on 16 vCPUs (Intel Xeon).", "Our DFT code, r²SCAN single point with density of states (16 atoms, 54 k-points, 432-point k-mesh for the density of states): 22 s on 16 vCPUs (Intel Xeon).", "Our DFT code, r²SCAN+SOC single point with density of states (16 atoms, 54 k-points, 432-point k-mesh for the density of states): 96 s on 16 vCPUs (Intel Xeon).", "Together these used 2.3 vCPU-hours."]}}